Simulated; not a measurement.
{"series": "Loss of a proton from Mn(II) with 1 × sulfate, at a net charge of q", "what_changes": "the net charge q, by protons", "about": "These values are gathered from the members' own records, and the series may have further members that aren't given here. A pair of members is compared in the methods that have both. The methods disagree on it if two put it in opposite orders, each by more than any stated margin, and it's otherwise too close to tell if one is within that margin. Signs are counted likewise. A percentage is null where the mean size is within the margin. Agreement between methods doesn't show that they're right.", "quantities": [{"quantity": "pKa, with 12 outer waters", "methods_and_checks": ["Single points in def2-TZVPD and SMD water, with any CCSD(T) in a local approximation (DLPNO) and near its basis limit, on B3LYP-D4's structures and vibrations of the lowest forms that a learned potential proposed, at 25 °C. Any CCSD(T) has ωB97M-V's outer waters. All methods share their arrangements, which scatter by about 6 kJ/mol a solute, so small differences between members may be chance. Against 183 pKa values of complexes and oxoacids that were measured, or follow from measured constants, ωB97M-V's values with 12 outer waters were 1.6 powers of ten off on average (26% of their mean size), with a mean error of −0.3. The other methods' average misses were: PBE0-D3(BJ) 2.2, r²SCAN-D4 2.6, CCSD(T) 2.1 (on 81). Between like-charged cases that differ only in the ion or the ligand, the 1548 changes were off by 55% of their measured mean size, and 90% of the 1221 of a power of ten or more had the right sign. Within one oxidation state, the 563 changes were off by 80% of their measured mean size, and 85% of the 362 of a power of ten or more had the right sign. The check of ωB97M-V, whose marks were 2 powers of ten, 50% and 85%, was missed. "], "members": [{"member": "q = +1", "note": "[Mn(HSO₄)(H₂O)₅]⁺ ⇌ [Mn(SO₄)(H₂O)₅] + H⁺.", "ωB97M-V": 0.0, "PBE0-D3(BJ)": -0.5, "r²SCAN-D4": -0.7}, {"member": "q = 0", "note": "[Mn(SO₄)(H₂O)₅] ⇌ [Mn(SO₄)(OH)(H₂O)₄]⁻ + H⁺.", "ωB97M-V": 11.5, "PBE0-D3(BJ)": 10.7, "r²SCAN-D4": 9.6}], "agreement": {"margin": 0.5, "all methods": {"on_each_member's_sign": {"agree": 1, "disagree": 0, "too_close_to_tell": 1}, "on_each_pair's_order": {"agree": 1, "disagree": 0}}, "PBE0-D3(BJ) against ωB97M-V": {"on_each_member's_sign": {"agree": 1, "disagree": 0, "too_close_to_tell": 1}, "on_each_pair's_order": {"agree": 1, "disagree": 0}, "mean_difference": -0.65, "mean_absolute_difference_as_percent_of_the_mean_size": 11.3, "mean_absolute_difference_in_changes_between_members_as_percent_of_their_mean_size": 2.6}, "r²SCAN-D4 against ωB97M-V": {"on_each_member's_sign": {"agree": 1, "disagree": 0, "too_close_to_tell": 1}, "on_each_pair's_order": {"agree": 1, "disagree": 0}, "mean_difference": -1.3, "mean_absolute_difference_as_percent_of_the_mean_size": 22.6, "mean_absolute_difference_in_changes_between_members_as_percent_of_their_mean_size": 10.4}}}, {"quantity": "pKa, with no outer waters", "methods_and_checks": ["Single points in def2-TZVPD and SMD water, with any CCSD(T) in a local approximation (DLPNO) and near its basis limit, on B3LYP-D4's structures and vibrations of the lowest forms that a learned potential proposed, at 25 °C. Each species' form was chosen by ωB97M-V, allowing for outer waters, and so needn't be its lowest without them, or in another method. Against 184 pKa values of complexes and oxoacids that were measured, or follow from measured constants, ωB97M-V's values with no outer waters were 3.7 powers of ten off on average (61% of their mean size), with a mean error of −1.6. The other methods' average misses were: PBE0-D3(BJ) 3.7, r²SCAN-D4 3.6, LC-ωPBE-D3(BJ) 3.8, CCSD(T) 4.3 (on 98). Between like-charged cases that differ only in the ion or the ligand, the 1583 changes were off by 91% of their measured mean size, and 87% of the 1256 of a power of ten or more had the right sign. Within one oxidation state, the 564 changes were off by 118% of their measured mean size, and 85% of the 363 of a power of ten or more had the right sign. The check of ωB97M-V, whose marks were 2 powers of ten, 50% and 85%, was missed. "], "members": [{"member": "q = +1", "note": "[Mn(HSO₄)(H₂O)₅]⁺ ⇌ [Mn(SO₄)(H₂O)₅] + H⁺.", "ωB97M-V": -3.1, "PBE0-D3(BJ)": -0.4, "r²SCAN-D4": -1.6, "LC-ωPBE-D3(BJ)": -0.6}, {"member": "q = 0", "note": "[Mn(SO₄)(H₂O)₅] ⇌ [Mn(SO₄)(OH)(H₂O)₄]⁻ + H⁺.", "ωB97M-V": 12.5, "PBE0-D3(BJ)": 14.7, "r²SCAN-D4": 13.1, "LC-ωPBE-D3(BJ)": 15.1}], "agreement": {"margin": 0.5, "all methods": {"on_each_member's_sign": {"agree": 1, "disagree": 0, "too_close_to_tell": 1}, "on_each_pair's_order": {"agree": 1, "disagree": 0}}, "PBE0-D3(BJ) against ωB97M-V": {"on_each_member's_sign": {"agree": 1, "disagree": 0, "too_close_to_tell": 1}, "on_each_pair's_order": {"agree": 1, "disagree": 0}, "mean_difference": 2.45, "mean_absolute_difference_as_percent_of_the_mean_size": 31.4, "mean_absolute_difference_in_changes_between_members_as_percent_of_their_mean_size": 3.2}, "r²SCAN-D4 against ωB97M-V": {"on_each_member's_sign": {"agree": 2, "disagree": 0}, "on_each_pair's_order": {"agree": 1, "disagree": 0}, "mean_difference": 1.05, "mean_absolute_difference_as_percent_of_the_mean_size": 13.5, "mean_absolute_difference_in_changes_between_members_as_percent_of_their_mean_size": 5.8}, "LC-ωPBE-D3(BJ) against ωB97M-V": {"on_each_member's_sign": {"agree": 2, "disagree": 0}, "on_each_pair's_order": {"agree": 1, "disagree": 0}, "mean_difference": 2.55, "mean_absolute_difference_as_percent_of_the_mean_size": 32.7, "mean_absolute_difference_in_changes_between_members_as_percent_of_their_mean_size": 0.6}}}]}